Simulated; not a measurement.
{"formula": "C26H39Cl2N2O4Sc", "space_group": "C2", "property": "orbital make-up of the electronic states", "method": {"name": "r²SCAN+rVV10, with Löwdin's projections of the states", "program": "our DFT code", "known_error": "In our tests on 61 crystals, our DFT code and VASP agreed within 0.05 eV on a centre and 1 point on a share nine times in ten, but another choice of orbitals often changes a share by 10 to 60% of itself, and typically moves a centre by 0.1 eV, or by 0.3 for an early metal's d and 0.7 for a metal's p."}, "notes": ["Our DFT code projects the states on free atoms' orbitals, made orthogonal by Löwdin's method, and our own script averages over energy, so counts and shares are approximate.", "A shell's centre is the mean energy of the middle 80% of its filled states, over all its element's atoms, and its marks are the means around their 10% and 90% points. Its count includes its share of the bonds, so a formally empty shell has one too.", "What a shell has below the lowest energy that is counted, as in the 2s bands of N, O and F, is left out, so its count can be short.", "Energies are from the valence-band top, and states are counted down to −12 eV. A shell may have gaps between its marks, so its centre is a mean and needn't be a level. Weight in a distant band can pull a mark far out, and the centre too.", "The shares of the highest filled and the lowest empty state are means over any states that are degenerate with them. Those within 0.3 eV can differ, since a flatter band nearby can outweigh that state.", "The rest of the states lies in shells that aren't named, such as most elements' outer s, or in no orbital, as between the atoms. Most metals' empty p shells aren't projected on, so their neighbours' counts and shares take in part of that weight.", "The d shell of Sc is wide enough to take in part of the neighbours' states, so its weight in the filled states can be too high.", "The remaining notes are on the crystal's structure and ground state.", "In a crystal of molecules, the gap in r²SCAN+rVV10 was typically 35 to 45% narrower than by G₀W₀ in our tests."], "values": {"filled_shells": {"N 2p": {"electrons_per_atom": 3.7, "centre_eV": -3.54, "lower_mark_eV": -8.8, "upper_mark_eV": -0.4}, "H 1s": {"electrons_per_atom": 0.7, "centre_eV": -5.04, "lower_mark_eV": -9.6, "upper_mark_eV": -2.3}, "Sc 3d": {"electrons_per_atom": 1.3, "centre_eV": -1.68, "lower_mark_eV": -4.8, "upper_mark_eV": 0.0}, "C 2p": {"electrons_per_atom": 2.9, "centre_eV": -4.77, "lower_mark_eV": -8.9, "upper_mark_eV": -1.8}, "O 2p": {"electrons_per_atom": 4.3, "centre_eV": -4.63, "lower_mark_eV": -8.8, "upper_mark_eV": -1.1}, "Cl 3p": {"electrons_per_atom": 5.6, "centre_eV": -1.4, "lower_mark_eV": -2.4, "upper_mark_eV": -0.9}}, "shares_within_0.3_eV_of_the_valence_band_top_percent": {"C 2p": 55, "N 2p": 16, "Sc 3d": 8, "O 2p": 5, "Cl 3p": 4, "H 1s": 3, "the rest": 8}, "shares_within_0.3_eV_of_the_conduction_band_bottom_percent": {"C 2p": 69, "N 2p": 15, "Sc 3d": 7, "O 2p": 4, "H 1s": 1, "Cl 3p": 1, "the rest": 4}, "shares_of_the_highest_filled_state_percent": {"C 2p": 57, "Sc 3d": 16, "Cl 3p": 8, "O 2p": 3, "H 1s": 2, "N 2p": 1, "the rest": 13}, "shares_of_the_lowest_empty_state_percent": {"C 2p": 69, "N 2p": 14, "Sc 3d": 6, "O 2p": 4, "H 1s": 1, "Cl 3p": 1, "the rest": 4}}, "structure": {"cell": {"a": 11, "b": 14.118, "c": 8.283, "beta": 94}, "sites": [["N", "4c", 0.0993, -0.0025, 0.7716], ["H", "2a", 0, 0.6213, 0], ["H", "4c", 0.0208, 0.1789, 0.3614], ["H", "4c", 0.0338, 0.5167, 0.1909], ["H", "4c", 0.0706, 0.2758, 0.2491], ["H", "4c", 0.0607, 0.6548, 0.3871], ["H", "4c", 0.0651, 0.3712, 0.6202], ["H", "4c", 0.0966, 0.7085, 0.7832], ["H", "4c", 0.0922, 0.3185, 0.9948], ["H", "4c", 0.1001, 0.9513, 0.4255], ["H", "4c", 0.1171, 0.4327, 0.3097], ["H", "4c", 0.1188, 0.0934, 0.5785], ["H", "4c", 0.1217, 0.5708, 0.5282], ["H", "4c", 0.1433, 0.2738, 0.5444], ["H", "4c", 0.1634, 0.4627, 0.1151], ["H", "4c", 0.2037, 0.6746, 0.4922], ["H", "4c", 0.2102, 0.232, 0.0222], ["H", "4c", 0.2313, 0.3854, 0.8177], ["H", "4c", 0.2211, 0.6209, 0.202], ["H", "4c", 0.2123, 0.7737, 0.2352], ["H", "4c", 0.2415, 0.4382, 0.5267], ["Sc", "2a", 0, 0.0585, 0], ["C", "2a", 0, 0.6979, 0], ["C", "2a", 0, 0.898, 0], ["C", "4c", 0.0101, 0.2366, 0.7185], ["C", "4c", 0.0511, 0.8458, 0.8789], ["C", "4c", 0.0531, 0.7469, 0.877], ["C", "4c", 0.1002, 0.9062, 0.758], ["C", "4c", 0.1059, 0.3027, 0.6525], ["C", "4c", 0.1258, 0.4908, 0.224], ["C", "4c", 0.1447, 0.6205, 0.4337], ["C", "4c", 0.1475, 0.2667, 0.9339], ["C", "4c", 0.1678, 0.0346, 0.6387], ["C", "4c", 0.1712, 0.9495, 0.524], ["C", "4c", 0.2055, 0.312, 0.7921], ["C", "4c", 0.2056, 0.5702, 0.2982], ["O", "4c", 0.0679, 0.1944, 0.8622], ["O", "4c", 0.1474, 0.8689, 0.6276], ["Cl", "4c", 0.1935, 0.0683, 0.1656]], "relaxed_in": "r²SCAN+rVV10", "starting_structure": "a measured one from the Crystallography Open Database"}, "ground_state": {"method": "r²SCAN+rVV10", "program": "our DFT code", "energy_above_hull_meV_per_atom": 182, "magnetic_order": "none"}, "notes_on_the_results": {"notes": ["The remaining notes are on the crystal's structure and ground state.", "Its volume ends 6% smaller than in the measured structure from which it began. The calculation leaves out thermal and zero-point expansion."]}, "run_times": {"this_property": ["Our DFT code, r²SCAN+rVV10 single point with density of states (74 atoms, 3×3×3 k-mesh, 7×7×7 k-mesh for the density of states): 3.0 min on 16 vCPUs (AMD EPYC)."]}}